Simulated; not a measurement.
{"formula": "Co3AuSi6", "space_group": "R-3m", "property": "Mössbauer parameters", "of": {"nucleus": "197Au"}, "method": {"name": "r²SCAN", "program": "dft", "known_error": "Those of linear gold(I) were 11 to 38% too small, and those of square-planar gold(III) up to 1.9 mm/s off, most of all where the measured one is near zero."}, "notes": ["Spin–orbit coupling is left out, which can move the gradients at and beside Au. In our tests it moved some heavy elements' by next to nothing, and Bi's in Bi₂Se₃ by over half.", "The line was fitted to shifts from −1.47 to +2.45 mm/s, so one outside that range may be further off.", "The remaining notes are on the crystal's structure and ground state.", "r²SCAN puts the magnetic metals Cr, Fe and Co too low in energy beside many of their compounds, so one that has been made can seem unstable, most of all where that element is among its competing phases."], "values": {"sites": {"Au": {"isomer_shift_mm_per_s": null, "quadrupole_splitting_mm_per_s": -4.69, "Vzz_1e21_V_per_m2": -44.2, "asymmetry": 0, "Vzz_axis": "along c (towards a neighbouring Co)"}}}, "structure": {"cell": {"a": 3.68, "c": 34.338}, "sites": [["Co", "3a", 0, 0, 0], ["Co", "6c", 0, 0, 0.4257], ["Au", "3b", 0, 0, 0.5], ["Si", "6c", 0, 0, 0.067], ["Si", "6c", 0, 0, 0.2169], ["Si", "6c", 0, 0, 0.3586]], "relaxed_in": "r²SCAN", "starting_structure": "a guess, made by putting other elements into another crystal's structure, and relaxing or resizing it with learned potentials"}, "ground_state": {"method": "r²SCAN", "program": "dft", "energy_above_hull_meV_per_atom": 53, "magnetic_order": "none"}, "notes_on_the_results": {"notes": ["The parameters are for atoms at rest. Velocities are for the γ ray of 77.3 keV. The splitting has the sign of eQVzz, for the ground level's tabulated quadrupole moment Q of +547 mb (Stone, IAEA, INDC(NDS)-0833, 2021).", "At Au the isomer shift comes out as +2.68 mm/s.", "By Löwdin's projections in the DFT code, Au's d orbitals hold 9.56 electrons, and dxy + dx²−y² − (dxz + dyz)/2 − dz² is +0.07, with z along the axis of Vzz. These counts move charge from anions to cations, so they compare only between sites with like neighbours, and to about 0.03 electron. A positive imbalance makes Vzz more positive, but uneven p orbitals, which aren't counted, often outweigh it.", "The isomer shift is against a source in Pt, from the density at the nucleus by a straight line that is fitted to the measured shifts of 12 sites. It misses those by nearly a fifth of their range, so the shift isn't given as a value."]}, "run_times": {"this_property": ["r²SCAN single point with electric field gradients (10 atoms, 3,456 k-points): 81 s on 4 vCPUs (Intel Xeon).", "r²SCAN single point with electric field gradients on a coarser k-mesh as a check (10 atoms, 1,568 k-points): 49 s on 4 vCPUs (Intel Xeon).", "r²SCAN single point (10 atoms, 784 k-points): 21 s on 4 vCPUs (AMD EPYC).", "Together these used 10 vCPU-minutes."]}}